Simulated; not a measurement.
{"formula": "NaTmS2", "space_group": "R-3m", "property": "band gap", "method": {"name": "HSE06, without phonons or spin–orbit coupling", "program": "our DFT code", "known_error": "In our tests on six semiconductors with 4f electrons in the core, HSE06's gap was narrower than the measured one, mostly an edge of absorption, by 0.35 eV on average and by up to 0.6."}, "notes": ["Real 4f levels can lie within the gap, and absorb light below it.", "Coordinates of k are in the reciprocal axes of the conventional cell.", "The remaining notes are on the crystal's structure and ground state.", "Tm is calculated as trivalent, with its 4f electrons held in the core, so their moment and levels are left out. Its PAW file is pslibrary's, regenerated with an added f projector that was set by agreement with VASP."], "caution": "The crystal's structure or ground state is in some doubt; see the notes after the results.", "values": {"band_gap_eV": 3.28, "gap_type": "indirect", "valence_top_at": "Γ", "conduction_bottom_at": "zone-boundary point k = (0, 0.5, 1)", "least_direct_gap_eV": 4.27, "least_direct_gap_at": "zone-boundary point k = (0, 0.5, 1)"}, "structure": {"cell": {"a": 3.912, "c": 19.817}, "sites": [["Na", "3a", 0, 0, 0], ["Tm", "3b", 0, 0, 0.5], ["S", "6c", 0, 0, 0.2418]], "relaxed_in": "r²SCAN", "starting_structure": "a measured one from the Crystallography Open Database"}, "ground_state": {"method": "r²SCAN", "program": "our DFT code", "energy_above_hull_meV_per_atom": 0, "band_gap_eV": 2.74, "magnetic_order_without_4f_moments": "none"}, "notes_on_the_results": {"notes": ["The remaining notes are on the crystal's structure and ground state.", "Learned potentials relaxed some other structures of this formula and put them higher, and DFT didn't calculate them, so one may still be lower."]}, "run_times": {"this_property": ["Our DFT code, HSE06 single point with band energies (4 atoms, 108 k-points, bands at 3 k-points): 13 s on 16 vCPUs (AMD EPYC)."]}}